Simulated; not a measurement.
{"formula": "B4C", "space_group": "Cm", "property": "the elastic constants, and the bulk, shear and Young's moduli", "method": {"name": "small strains, starting from the crystal as relaxed in r²SCAN+rVV10", "program": "our DFT code", "run_in": "r²SCAN+rVV10", "as_run": ["Our DFT code strained the relaxed crystal, in r²SCAN+rVV10."], "by_quantity": ["elastic constant C₁₁, elastic constant C₁₂, elastic constant C₁₃, elastic constant C₃₃, elastic constant C₄₄, elastic constant C₆₆: r²SCAN+rVV10; in the model cell's axes, which needn't be the real crystal's"], "in_general": "The cell is strained slightly along each independent direction, its atoms are relaxed, and the elastic constants are read from the stresses, in the ground state's own method and magnetic order. The moduli are Hill's means for a dense polycrystal at 0 K. They say how a perfect crystal gives at first, and nothing of when it yields or breaks. Our DFT code, VASP or ABINIT gives the forces and stresses, and our own scripts fit the constants to them. Outside our DFT code they also relax the atoms, and they correct VASP's stress for its cutoff.", "caveats": ["Real boron carbide has mostly B₁₁C icosahedra and C–B–C chains, and is rhombohedral because the C takes different places in different icosahedra. In this ordered monoclinic model it always takes the same."]}, "notes": ["Our DFT code strained the relaxed crystal, in r²SCAN+rVV10."], "values": {"bulk_modulus_in_GPa": 248, "shear_modulus_in_GPa": 212, "Young's_modulus_in_GPa": 494}, "structure": {"cell": {"a": 8.746, "b": 5.59, "c": 5.04, "beta": 118.78}, "sites": [["B", "2a", 0, 0, 0], ["B", "2a", 0.1852, 0, 0.6571], ["B", "2a", 0.3833, 0, 0.6314], ["B", "2a", 0.6939, 0, 0.8084], ["B", "4b", 0.0248, 0.1625, 0.3242], ["B", "4b", 0.1327, 0.2569, 0.1186], ["B", "4b", 0.2509, 0.2544, 0.5143], ["B", "4b", 0.3566, 0.161, 0.304], ["C", "2a", 0.1965, 0, 0.9944], ["C", "2a", 0.5727, 0, 0.9233], ["C", "2a", 0.8179, 0, 0.701]], "relaxed_in": "r²SCAN+rVV10", "starting_structure": "a calculated one from the Materials Project"}, "notes_on_the_results": {"notes": ["Elastic constants in GPa (atoms relaxed under strains of about 1%, x along a and y in the plane of a and b): C₁₁ = 522, C₁₂ = 99.4, C₁₃ = 93.8, C₂₂ = 569, C₂₃ = 90.3, C₃₃ = 578, C₄₄ = 215, C₅₅ = 205, C₆₆ = 197, C₁₅ = −35.0, C₂₅ = 51.3, C₃₅ = 36.5, C₄₆ = 36.4.", "A polycrystal, by Hill's mean: bulk modulus 248 GPa, shear modulus 212 GPa, Young's modulus 494 GPa, Poisson's ratio 0.17."]}, "run_times": {"this_calculation": ["Our DFT code, r²SCAN+rVV10 relaxation in a fixed cell for the elastic constants, 9 runs (15 atoms, 180 k-points): from 11 s (2 steps) to 2.4 min (6 steps) on 16 vCPUs, summing to 7.5 min."]}}